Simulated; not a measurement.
{"title": "C (second layer) + Si (top layer) → C (top layer) + Si (second layer), on Cl-covered Si(001)-2×1, strained by −1.5% in its plane", "sort": "direct exchange between the top two layers", "process": "epitaxy on Si from the vapour, or its doping, pretreatment or contamination", "equation": "C (second layer) + Si (top layer) → C (top layer) + Si (second layer)", "surface": "Cl-covered Si(001)-2×1, strained by −1.5% in its plane: rows of dimers, eight to a cell. Each dangling bond bears Cl.", "series": [{"series": "direct exchange between the top two layers, as the cover changes (dopant: C; crystal: Si; face: (001)-2×1; strain: strained by −1.5% in its plane)", "what_changes": "the cover", "here": "Cl"}, {"series": "direct exchange between the top two layers, as the strain changes (dopant: C; crystal: Si; face: (001)-2×1; cover: Cl)", "what_changes": "the strain", "here": "strained by −1.5% in its plane"}, {"series": "direct exchange between the top two layers, as the dopant changes (crystal: Si; face: (001)-2×1; cover: Cl; strain: strained by −1.5% in its plane)", "what_changes": "the dopant", "here": "C"}], "method": {"slab": "The slab has 7 atomic layers, and was built, before its strain, at the bulk's r²SCAN+rVV10 lattice constants. Its lowest two layers are held, as is the underside's ending of H. The top's reconstruction and cover were chosen, and weren't tested against others. For this record DFT relaxed all but the 64 held atoms of the slab's 160 (Si₁₁₁CH₃₂Cl₁₆), in a periodic cell of 15.14 by 15.14 Å at 90° (2.29 nm²) that is 25 Å high.", "dft": "Plane-wave PAW DFT in our DFT code, with a cutoff of 510 eV (around which the plane waves fade out), the single k-point (0.25, 0.25), Gaussian smearing of 0.02 eV and a dipole correction. Structures were converged on r²SCAN+rVV10's own forces, to 0.03 eV/Å unless a doubt says otherwise, by our optimiser, in which a learned potential only chooses the next point. Each energy is then a single point with a search for lower electronic states, magnetic ones included. The values in HSE06-D3(BJ), rev-vdW-DF2, RPBE and ωB97M-V are such single points on r²SCAN+rVV10's structures, and not those methods' own minima or saddles. RPBE has no dispersion term, so can put a state that dispersion binds, as it does a large adsorbed molecule, far too high.", "search": "Paths were searched with the potential PET-MAD (PET-MAD-S 1.6, learned from r²SCAN without spin), with D3(BJ) added. It relaxed 32 chains of images to 2 given ends, and found 31 paths, repeats included. 3 of the lowest paths were then tried in DFT. The record gives one that runs downhill from the gas if there is one, and otherwise the lowest, preferring those without side reactions. Each saddle has a negative curvature in DFT, and was followed down on both sides. A lower path, or another reaction altogether, may exist.", "zero_point_terms": "They are harmonic, from the vibrations of 8 atoms at and around the reacting bonds, with all the others held. Each is for r²SCAN+rVV10's own states, and needn't suit a method whose value is between others.", "warnings": "The optimiser's points go through the program's interface for dynamics, which can warn of a trajectory's energy whenever the search jumps to an unrelated structure. A real change of electronic state at a given structure shows against its single point, and is then listed as a doubt."}, "known_errors": ["This sort of step hasn't been checked against measurements. Where 17 of our saddles' energies from the gas were set against experiments, mostly for small molecules on silicon and metals, r²SCAN+rVV10 was off by 0.38 eV on average (70% of their mean size), and too low in 16. On the same structures the error was 0.30 eV (55%) in rev-vdW-DF2, 0.28 eV (51%) in RPBE.", "In 94 random steps of this kind, a second search with two to four times the tries found a path more than 0.1 eV lower, or one with no barrier, in 6, where barriers averaged 1.0 eV. Six slower ones hadn't ended, and neither search can find a mechanism that wasn't among its routes.", "On our structures, mostly of non-metals, VASP's single points repeated 133 of r²SCAN+rVV10's barriers to 0.008 eV on average (1% of their mean size), and 159 reaction energies to 0.012 eV (1%). A finer k-mesh moved such values by under 0.01 eV on average (under 1%), and by 0.17 eV at most.", "Energies are electronic ones, extrapolated to no smearing, with no zero-point, thermal or entropy terms and no spin–orbit coupling. They hold for this slab and coverage, and the slab's size wasn't varied for this case."], "reacting_bonds": {"site_and_mechanism": "the two bonded atoms swap places directly, with no adatom or vacancy to help"}, "outcome": "Three saddles were found on the path.", "values": [{"quantity": "barrier", "definition": "The energy of saddle 2 less that of the surface before the step. It's the path's largest rise from a minimum to a later saddle.", "eV": {"r²SCAN+rVV10": 3.45, "HSE06-D3(BJ)": 3.54, "rev-vdW-DF2": 3.23, "RPBE": 3.37}, "agreement": "The slab's 3 methods with dispersion span 0.31 eV, or 9% of r²SCAN+rVV10's value.", "zero_point_term_to_add_eV": {"r²SCAN+rVV10": -0.04}}, {"quantity": "reverse barrier", "definition": "The energy of saddle 2 less that of intermediate 2. It's the largest such rise on the way back from the path's end. In RPBE, another of the path's saddles or minima gives a larger value, which is the one given.", "eV": {"r²SCAN+rVV10": 2.13, "HSE06-D3(BJ)": 2.17, "rev-vdW-DF2": 1.99, "RPBE": 2.07}, "agreement": "The slab's 3 methods with dispersion span 0.18 eV, or 8% of r²SCAN+rVV10's value.", "zero_point_term_to_add_eV": {"r²SCAN+rVV10": -0.04}}, {"quantity": "reaction energy", "definition": "The energy of the path's end less that of the surface before the step. It's negative where the step releases energy. The product is the minimum in which this path ends, and may not be the lowest.", "eV": {"r²SCAN+rVV10": 1.43, "HSE06-D3(BJ)": 1.4, "rev-vdW-DF2": 1.33, "RPBE": 1.3}, "agreement": "The slab's 3 methods with dispersion agree on the sign, and span 0.10 eV, or 7% of r²SCAN+rVV10's value. RPBE, without dispersion, has the same sign as r²SCAN+rVV10.", "zero_point_term_to_add_eV": {"r²SCAN+rVV10": 0.0}}], "rate_constants": {"about": "log₁₀ of rates in s⁻¹ over one saddle at one site, by harmonic transition-state theory. Each takes its method's energies, and r²SCAN+rVV10's quantum vibrations of the atoms that the zero-point terms cover, with those under 50 cm⁻¹ raised to that. The spread is that of the methods with dispersion. It isn't the whole error, since tunnelling, other paths, anharmonic motion and the other atoms' entropy are left out. None is given where a barrier is too low for the theory, or from a molecule that the method binds by under 3kT. They haven't been checked against measurements, and aren't rates of growth or etching.", "tables": [{"of": "From the surface before the step over saddle 2.", "rates": [{"celsius": 400, "log10_per_second": {"r²SCAN+rVV10": -12.2, "HSE06-D3(BJ)": -12.9, "rev-vdW-DF2": -10.6, "RPBE": -11.7}, "spread_in_decades": 2.3}, {"celsius": 600, "log10_per_second": {"r²SCAN+rVV10": -6.3, "HSE06-D3(BJ)": -6.9, "rev-vdW-DF2": -5.1, "RPBE": -5.9}, "spread_in_decades": 1.8}, {"celsius": 800, "log10_per_second": {"r²SCAN+rVV10": -2.6, "HSE06-D3(BJ)": -3.0, "rev-vdW-DF2": -1.6, "RPBE": -2.3}, "spread_in_decades": 1.4}, {"celsius": 1000, "log10_per_second": {"r²SCAN+rVV10": -0.1, "HSE06-D3(BJ)": -0.4, "rev-vdW-DF2": 0.8, "RPBE": 0.2}, "spread_in_decades": 1.2}]}, {"of": "Backwards from intermediate 2 over saddle 2.", "rates": [{"celsius": 400, "log10_per_second": {"r²SCAN+rVV10": -2.4, "HSE06-D3(BJ)": -2.7, "rev-vdW-DF2": -1.3, "RPBE": -1.8}, "spread_in_decades": 1.4}, {"celsius": 600, "log10_per_second": {"r²SCAN+rVV10": 1.2, "HSE06-D3(BJ)": 1.0, "rev-vdW-DF2": 2.1, "RPBE": 1.7}, "spread_in_decades": 1.1}, {"celsius": 800, "log10_per_second": {"r²SCAN+rVV10": 3.5, "HSE06-D3(BJ)": 3.4, "rev-vdW-DF2": 4.2, "RPBE": 3.9}, "spread_in_decades": 0.8}, {"celsius": 1000, "log10_per_second": {"r²SCAN+rVV10": 5.1, "HSE06-D3(BJ)": 5.0, "rev-vdW-DF2": 5.7, "RPBE": 5.4}, "spread_in_decades": 0.7}]}]}, "notes": ["HSE06-D3(BJ)'s values are less sure, since the program warned of saddle 2 (dispersion reference change)."], "states": {"about": "All of these are r²SCAN+rVV10's, unless a key names another method. An atom's number is its place in the cell, and a bonded neighbour is any atom within about 1.3 times the sum of the covalent radii, which at a saddle can be a mere contact. Energies count from the surface before the step, with any arriving gas far away. An imaginary wavenumber is from DFT's curvature along a direction that the optimiser's model gave, so its size is a lower limit. Bader's charges are left out where their basins were doubtful, and on a slab with covalent bonds between like atoms, where their signs can mislead. Löwdin's are on another scale, and are too positive by the electrons that their orbitals miss, as their mean shows. Atoms' moments are Hirshfeld's. A slab's gap and edges are those of the whole thin slab at its k-points, surface states and underside included, so they aren't the material's own. Those points omit Γ, so they can overstate even the slab's gap, and serve only to compare states. The dipole is the whole cell's, and is positive where its positive end is on top.", "in_order": [{"state": "the surface before the step", "is": "a minimum", "energy_eV": 0.0, "bonded_neighbours_Å": {"C23": "Si11 1.95, Si7 1.95, Si39 1.98, Si38 1.99", "Si11": "C23 1.95, Cl159 2.06, Si27 2.36, Si12 2.43"}, "loewdin_charges_e": {"C23": -0.85, "Si11": 0.6, "mean of all atoms": 0.04}, "gap_eV": {"r²SCAN+rVV10": 1.77, "HSE06-D3(BJ)": 2.25}, "band_edges_from_the_vacuum_eV": {"r²SCAN+rVV10": {"highest_filled": -6.28, "lowest_empty": -4.51}, "HSE06-D3(BJ)": {"highest_filled": -6.63, "lowest_empty": -4.38}}, "dipole_e_Å": -1.13}, {"state": "the path's start", "is": "a minimum", "energy_eV": 0.0}, {"state": "saddle 1", "is": "a saddle", "energy_eV": 2.63, "imaginary_wavenumber_per_cm": 232, "bonded_neighbours_Å": {"C23": "Si11 1.82, Si7 1.87, Si39 1.88", "Si11": "C23 1.82, Cl159 2.05, Si27 2.40, Si38 2.48"}, "loewdin_charges_e": {"C23": -0.86, "Si11": 0.68, "mean of all atoms": 0.04}, "moments_muB": {"cell": 0.0, "Si12": 0.48, "C23": -0.27}, "gap_eV": {"r²SCAN+rVV10": 0.68, "HSE06-D3(BJ)": 1.03}, "dipole_e_Å": -1.08, "other_bonds_since_the_reactants": "Si11–Si38 formed, and Si11–Si12 and C23–Si38 parted"}, {"state": "intermediate 1", "is": "a minimum", "energy_eV": 1.3, "other_bonds_since_the_reactants": "Si11–Si38 and Si12–C23 formed, and Si11–Si12 and C23–Si38 parted"}, {"state": "saddle 2", "is": "a saddle", "energy_eV": 3.45, "imaginary_wavenumber_per_cm": 427, "bonded_neighbours_Å": {"C23": "Si11 1.74, Si12 1.89, Si39 1.90", "Si11": "C23 1.74, Cl159 2.03, Si38 2.36, Si7 2.78"}, "loewdin_charges_e": {"C23": -0.75, "Si11": 0.76, "mean of all atoms": 0.04}, "gap_eV": {"r²SCAN+rVV10": 0.48, "HSE06-D3(BJ)": 0.8}, "dipole_e_Å": -1.11, "other_bonds_since_the_reactants": "Si11–Si38 and Si12–C23 formed, and Si7–C23, Si11–Si12, Si11–Si27 and C23–Si38 parted"}, {"state": "intermediate 2", "is": "a minimum", "energy_eV": 1.31, "bonded_neighbours_Å": {"C23": "Si11 1.86, Si12 1.93, Si27 1.99, Si39 2.03", "Si11": "C23 1.86, Cl159 2.07, Si38 2.41, Si7 2.41"}, "loewdin_charges_e": {"C23": -0.86, "Si11": 0.62, "mean of all atoms": 0.04}, "gap_eV": {"r²SCAN+rVV10": 1.59, "HSE06-D3(BJ)": 2.06}, "dipole_e_Å": -1.14, "other_bonds_since_the_reactants": "Si7–Si11, Si11–Si38, Si12–C23 and C23–Si27 formed, and Si7–C23, Si11–Si12, Si11–Si27 and C23–Si38 parted"}, {"state": "saddle 3", "is": "a saddle", "energy_eV": 2.51, "imaginary_wavenumber_per_cm": 238, "bonded_neighbours_Å": {"C23": "Si27 1.87, Si11 1.88, Si12 1.95", "Si11": "C23 1.88, Cl159 2.35, Si38 2.37, Si7 2.41, Si39 2.47"}, "loewdin_charges_e": {"C23": -0.58, "Si11": 0.47, "mean of all atoms": 0.04}, "gap_eV": {"r²SCAN+rVV10": 0.6, "HSE06-D3(BJ)": 1.04}, "dipole_e_Å": -1.15, "other_bonds_since_the_reactants": "Si7–Si11, Si11–Si38, Si11–Si39, Si12–C23 and C23–Si27 formed, and Si7–C23, Si11–Si12, Si11–Si27, C23–Si38 and C23–Si39 parted"}, {"state": "the path's end", "is": "a minimum", "energy_eV": 1.43, "bonded_neighbours_Å": {"C23": "Cl159 1.83, Si11 1.95, Si27 1.95, Si12 2.01", "Si11": "C23 1.95, Si39 2.32, Si38 2.37, Si7 2.39"}, "loewdin_charges_e": {"C23": -0.6, "Si11": 0.32, "mean of all atoms": 0.04}, "gap_eV": {"r²SCAN+rVV10": 1.73, "HSE06-D3(BJ)": 2.21}, "dipole_e_Å": -1.12, "other_bonds_since_the_reactants": "Si7–Si11, Si11–Si38, Si11–Si39, Si12–C23, C23–Si27 and C23–Cl159 formed, and Si7–C23, Si11–Si12, Si11–Si27, Si11–Cl159, C23–Si38 and C23–Si39 parted"}]}, "structures": {"about": "Positions in Å of the reacting groups and the atoms that hold them, with the vacuum along +z. The slab is periodic in its plane, so two bonded atoms may be printed a cell apart. The minima and saddles are r²SCAN+rVV10's.", "the path's start": "Si7 8.13 4.08 14.70; Si11 8.12 7.28 14.70; Si12 10.52 7.51 15.01; C23 7.75 5.68 13.65; Si27 7.63 9.39 13.75; Si38 6.00 5.68 12.70; Si39 9.30 5.68 12.43; Cl159 7.17 7.33 16.53", "saddle 1": "Si7 8.33 3.91 14.86; Si11 7.25 6.97 14.29; Si12 10.82 7.55 15.04; C23 8.06 5.42 13.79; Si27 7.64 9.27 13.74; Si38 5.76 5.83 12.68; Si39 9.40 5.60 12.49; Cl159 6.50 7.06 16.20", "saddle 2": "Si7 8.44 3.91 15.08; Si11 7.20 6.27 14.31; Si12 10.44 7.22 14.81; C23 8.92 6.42 14.04; Si27 7.57 9.22 13.85; Si38 5.65 5.75 12.61; Si39 9.70 5.78 12.44; Cl159 6.34 6.63 16.12", "saddle 3": "Si7 8.28 3.92 15.10; Si11 7.60 5.97 14.03; Si12 10.28 7.59 14.88; C23 8.40 7.63 14.35; Si27 7.73 9.27 13.77; Si38 5.70 5.72 12.63; Si39 9.39 5.67 12.35; Cl159 6.57 6.90 15.92", "the path's end": "Si7 8.25 3.93 15.08; Si11 7.75 5.90 13.81; Si12 10.25 7.57 14.93; C23 8.26 7.57 14.67; Si27 7.75 9.25 13.81; Si38 5.71 5.73 12.61; Si39 9.48 5.66 12.28; Cl159 7.35 7.57 16.26"}, "run_times": ["r²SCAN+rVV10 relaxation in our DFT code, with the learned potential PET-MAD choosing the steps, 4 runs (160 atoms): 53 to 165 s each on 16 vCPUs (AMD EPYC).", "r²SCAN+rVV10 single point in our DFT code, with a search for lower electronic states, 18 runs (160 atoms): 107 to 672 s each on 16 vCPUs (AMD EPYC, Intel Xeon).", "search for the step's paths with the learned potential PET-MAD and D3(BJ) (160 atoms): 8,150 s on 16 vCPUs (AMD EPYC).", "r²SCAN+rVV10 search for saddles and their ends in our DFT code, with the learned potential PET-MAD choosing the steps, 2 runs (160 atoms): 2,676 to 6,697 s each on 16 vCPUs (AMD EPYC).", "rev-vdW-DF2 single point in our DFT code, with a search for lower electronic states, 2 runs (160 atoms): 84 to 150 s each on 16 vCPUs (AMD EPYC).", "RPBE single point in our DFT code, with a search for lower electronic states, 2 runs (160 atoms): 48 to 66 s each on 16 vCPUs (AMD EPYC).", "HSE06-D3(BJ) single point in our DFT code, with a search for lower electronic states, 2 runs (160 atoms): 21 to 25 s each on one H200.", "rev-vdW-DF2 single points on 4 structures in our DFT code, with a search for lower electronic states (160 atoms): 637 s on 16 vCPUs (AMD EPYC).", "RPBE single points on 4 structures in our DFT code, with a search for lower electronic states (160 atoms): 492 s on 16 vCPUs (AMD EPYC).", "HSE06-D3(BJ) single points on 4 structures in our DFT code, with a search for lower electronic states (160 atoms): 88 s on one H200.", "r²SCAN+rVV10 force constants by finite differences in our DFT code, 6 runs (160 atoms): 561 to 2,504 s each on 16 vCPUs (AMD EPYC, Intel Xeon).", "ωB97M-V single point in our DFT code, with a search for lower electronic states (160 atoms): 63 s on one H200."]}